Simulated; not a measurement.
{"formula": "C13H13N5O6", "space_group": "P-1", "property": "electric field gradients and quadrupole couplings", "method": {"name": "r²SCAN+rVV10", "program": "dft", "known_error": "In our tests on 74 crystals, 83 quadrupole couplings of various elements lay typically 10% from the measured ones, and within 25% four times in five, though small ones can be far off."}, "notes": ["The gradients are for atoms at rest. Vzz is the tensor's principal value of largest size. A coupling is the size of eQVzz/h, for the isotope's tabulated quadrupole moment Q (Stone, IAEA, INDC(NDS)-0833, 2021). A site's number counts its element's sites in the structure's order.", "Our tests had no ²H, and no ¹⁴N in a molecule. Where water or a CH₃, NH₃ or NH₄ group turns, a measured coupling is an average, and can be far smaller.", "The remaining notes are on the crystal's structure and ground state.", "In a crystal of molecules, the gap in r²SCAN+rVV10 was typically 35 to 45% narrower than by G₀W₀ in our tests."], "caution": "Some of these results are doubtful; see the notes after them.", "structure": {"cell": {"a": 8.046, "b": 8.952, "c": 10.611, "alpha": 103.08, "beta": 103.76, "gamma": 101.44}, "sites": [["C", "2i", 0.0668, 0.313, 0.0098], ["C", "2i", 0.0735, 0.1529, 0.7944], ["C", "2i", 0.0713, 0.9627, 0.206], ["C", "2i", 0.0802, 0.8048, 0.9933], ["C", "2i", 0.0996, 0.5016, 0.2309], ["C", "2i", 0.1411, 0.2895, 0.9014], ["C", "2i", 0.1478, 0.9413, 0.1007], ["C", "2i", 0.1749, 0.7179, 0.4374], ["C", "2i", 0.2694, 0.6724, 0.5578], ["C", "2i", 0.2999, 0.5228, 0.545], ["C", "2i", 0.3244, 0.7792, 0.6856], ["C", "2i", 0.3834, 0.4834, 0.6584], ["C", "2i", 0.4363, 0.5948, 0.7832], ["H", "2i", 0.0321, 0.6824, 0.4235], ["H", "2i", 0.1293, 0.1348, 0.7106], ["H", "2i", 0.1373, 0.7874, 0.9107], ["H", "2i", 0.2139, 0.847, 0.4572], ["H", "2i", 0.2519, 0.3817, 0.9025], ["H", "2i", 0.2468, 0.5296, 0.1002], ["H", "2i", 0.2591, 0.0331, 0.1029], ["H", "2i", 0.2587, 0.4355, 0.4467], ["H", "2i", 0.3102, 0.7042, 0.288], ["H", "2i", 0.3088, 0.8986, 0.7056], ["H", "2i", 0.4064, 0.3668, 0.6504], ["H", "2i", 0.4464, 0.818, 0.8882], ["H", "2i", 0.5002, 0.5751, 0.8772], ["O", "2i", 0.0239, 0.5744, 0.7411], ["O", "2i", 0.0763, 0.1236, 0.4103], ["O", "2i", 0.2707, 0.2072, 0.3134], ["O", "2i", 0.4299, 0.6606, 0.0741], ["O", "2i", 0.4611, 0.0963, 0.9221], ["O", "2i", 0.497, 0.1486, 0.7387], ["N", "2i", 0.1443, 0.4522, 0.1126], ["N", "2i", 0.1434, 0.1065, 0.3165], ["N", "2i", 0.2081, 0.644, 0.3135], ["N", "2i", 0.4055, 0.738, 0.7929], ["N", "2i", 0.4908, 0.8059, 0.1384]], "relaxed_in": "r²SCAN+rVV10", "starting_structure": "a measured one from the Crystallography Open Database"}, "values": {"sites": {"C1": {"Vzz_1e21_V_per_m2": -3.18, "asymmetry": 0.67}, "C2": {"Vzz_1e21_V_per_m2": 3.27, "asymmetry": 0.22}, "C3": {"Vzz_1e21_V_per_m2": 2.68, "asymmetry": 0.92}, "C4": {"Vzz_1e21_V_per_m2": 2.32, "asymmetry": 0.52}, "C5": {"Vzz_1e21_V_per_m2": 2.28, "asymmetry": 0.73}, "C6": {"Vzz_1e21_V_per_m2": 1.99, "asymmetry": 0.36}, "C7": {"Vzz_1e21_V_per_m2": 3.43, "asymmetry": 0.22}, "C8": {"Vzz_1e21_V_per_m2": 2.75, "asymmetry": 0.62}, "C9": {"Vzz_1e21_V_per_m2": 2.98, "asymmetry": 0.16}, "C10": {"Vzz_1e21_V_per_m2": 4.48, "asymmetry": 0.17}, "C11": {"Vzz_1e21_V_per_m2": -3.41, "asymmetry": 0.74}, "C12": {"Vzz_1e21_V_per_m2": 3.11, "asymmetry": 0.12}, "C13": {"Vzz_1e21_V_per_m2": -3.43, "asymmetry": 0.73}, "H1": {"Vzz_1e21_V_per_m2": 2.65, "asymmetry": 0.06, "isotope": "2H", "quadrupole_coupling_size_MHz": 0.183, "highest_NQR_line_MHz": 0.14}, "H2": {"Vzz_1e21_V_per_m2": 2.83, "asymmetry": 0.04, "isotope": "2H", "quadrupole_coupling_size_MHz": 0.196, "highest_NQR_line_MHz": 0.148}, "H3": {"Vzz_1e21_V_per_m2": 2.91, "asymmetry": 0.05, "isotope": "2H", "quadrupole_coupling_size_MHz": 0.201, "highest_NQR_line_MHz": 0.153}, "H4": {"Vzz_1e21_V_per_m2": 2.7, "asymmetry": 0.08, "isotope": "2H", "quadrupole_coupling_size_MHz": 0.187, "highest_NQR_line_MHz": 0.144}, "H5": {"Vzz_1e21_V_per_m2": 2.85, "asymmetry": 0.1, "isotope": "2H", "quadrupole_coupling_size_MHz": 0.197, "highest_NQR_line_MHz": 0.153}, "H6": {"Vzz_1e21_V_per_m2": 2.95, "asymmetry": 0.25, "isotope": "2H", "quadrupole_coupling_size_MHz": 0.204, "highest_NQR_line_MHz": 0.166}, "H7": {"Vzz_1e21_V_per_m2": 2.91, "asymmetry": 0.03, "isotope": "2H", "quadrupole_coupling_size_MHz": 0.201, "highest_NQR_line_MHz": 0.153}, "H8": {"Vzz_1e21_V_per_m2": 2.74, "asymmetry": 0.04, "isotope": "2H", "quadrupole_coupling_size_MHz": 0.189, "highest_NQR_line_MHz": 0.144}, "H9": {"Vzz_1e21_V_per_m2": 3.2, "asymmetry": 0.23, "isotope": "2H", "quadrupole_coupling_size_MHz": 0.221, "highest_NQR_line_MHz": 0.178}, "H10": {"Vzz_1e21_V_per_m2": 2.78, "asymmetry": 0.09, "isotope": "2H", "quadrupole_coupling_size_MHz": 0.192, "highest_NQR_line_MHz": 0.148}, "H11": {"Vzz_1e21_V_per_m2": 2.81, "asymmetry": 0.05, "isotope": "2H", "quadrupole_coupling_size_MHz": 0.194, "highest_NQR_line_MHz": 0.148}, "H12": {"Vzz_1e21_V_per_m2": 2.71, "asymmetry": 0.11, "isotope": "2H", "quadrupole_coupling_size_MHz": 0.188, "highest_NQR_line_MHz": 0.146}, "H13": {"Vzz_1e21_V_per_m2": 2.83, "asymmetry": 0.06, "isotope": "2H", "quadrupole_coupling_size_MHz": 0.196, "highest_NQR_line_MHz": 0.15}, "O1": {"Vzz_1e21_V_per_m2": -13.8, "asymmetry": 0.47, "isotope": "17O", "quadrupole_coupling_size_MHz": 8.52, "highest_NQR_line_MHz": 2.46}, "O2": {"Vzz_1e21_V_per_m2": -21.8, "asymmetry": 0.75, "isotope": "17O", "quadrupole_coupling_size_MHz": 13.5, "highest_NQR_line_MHz": 3.72}, "O3": {"Vzz_1e21_V_per_m2": -21.6, "asymmetry": 0.77, "isotope": "17O", "quadrupole_coupling_size_MHz": 13.4, "highest_NQR_line_MHz": 3.68}, "O4": {"Vzz_1e21_V_per_m2": 21.8, "asymmetry": 0.8, "isotope": "17O", "quadrupole_coupling_size_MHz": 13.5, "highest_NQR_line_MHz": 3.68}, "O5": {"Vzz_1e21_V_per_m2": 21.3, "asymmetry": 0.83, "isotope": "17O", "quadrupole_coupling_size_MHz": 13.2, "highest_NQR_line_MHz": 3.58}, "O6": {"Vzz_1e21_V_per_m2": 21.2, "asymmetry": 0.89, "isotope": "17O", "quadrupole_coupling_size_MHz": 13.1, "highest_NQR_line_MHz": 3.54}, "N1": {"Vzz_1e21_V_per_m2": -7.51, "asymmetry": 0.38, "Vzz_axis": "at 90° to the line to its nearest atom, an H", "isotope": "14N", "quadrupole_coupling_size_MHz": 3.71, "highest_NQR_line_MHz": 3.14}, "N2": {"Vzz_1e21_V_per_m2": -2.37, "asymmetry": 0.23, "Vzz_axis": "at 61° to its shortest bond (to O)", "isotope": "14N", "quadrupole_coupling_size_MHz": 1.17, "highest_NQR_line_MHz": 0.946}, "N3": {"Vzz_1e21_V_per_m2": -9.34, "asymmetry": 0.25, "Vzz_axis": "at 89° to the line to its nearest atom, an H", "isotope": "14N", "quadrupole_coupling_size_MHz": 4.61, "highest_NQR_line_MHz": 3.74}, "N4": {"Vzz_1e21_V_per_m2": 1.78, "asymmetry": 0.38, "Vzz_axis": "at 87° to the line to its nearest atom, an H", "isotope": "14N", "quadrupole_coupling_size_MHz": 0.879, "highest_NQR_line_MHz": 0.743}, "N5": {"Vzz_1e21_V_per_m2": -0.3, "asymmetry": 0.99, "isotope": "14N", "quadrupole_coupling_size_MHz": 0.147, "highest_NQR_line_MHz": 0.147}}}, "ground_state": {"method": "r²SCAN+rVV10", "program": "dft", "energy_above_hull_meV_per_atom": 370, "magnetic_order": "none"}, "notes_on_the_results": {"notes": ["By Löwdin's projections, N1's p orbital along the axis of Vzz holds 1.60 electrons, and the two across it 1.24 each on average; N2's p orbital along the axis of Vzz holds 1.13 electrons, and the two across it 1.06 each on average; N3's p orbital along the axis of Vzz holds 1.67 electrons, and the two across it 1.23 each on average. These counts move charge from anions to cations, so they compare only between sites with like neighbours, and to about 0.03 electron. In our tests such counts followed large changes of a gradient, but not always those of about 10%.", "Where the asymmetry is near 1, Vzz's sign and axis say little."]}, "run_times": {"this_property": ["r²SCAN+rVV10 single point with electric field gradients (74 atoms, 60 k-points): 17 s on 16 vCPUs (AMD EPYC).", "r²SCAN+rVV10 single point (74 atoms, 60 k-points): 27 s on 16 vCPUs (AMD EPYC).", "Together these used 12 vCPU-minutes."]}}